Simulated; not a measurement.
{"formula": "Cs3NaMn2Cl9", "space_group": "P-3m1", "property": "electric field gradients and quadrupole couplings", "method": {"name": "r²SCAN+U+rVV10 (U = 1.7 eV on Mn)", "program": "dft", "known_error": "In our tests on 74 crystals, none a known magnet or with a U, 83 quadrupole couplings lay typically 10% from the measured ones, but small ones can be far off, and in four salts with nearly degenerate d orbitals Fe's Mössbauer splittings were mostly 1.6 to 3 times too large."}, "notes": ["The gradients are for atoms at rest. Vzz is the tensor's principal value of largest size. A coupling is the size of eQVzz/h, for the isotope's tabulated quadrupole moment Q (Stone, IAEA, INDC(NDS)-0833, 2021). A site's number counts its element's sites in the structure's order.", "The gradients are those of the magnetic state, whose order, uneven filling of the orbitals or slight distortion can give a site a gradient or an asymmetry that the structure's symmetry forbids. Where it makes a site's atoms differ, the largest is given. An NQR line leaves out the hyperfine field of that order, which would split it.", "The remaining notes are on the crystal's structure and ground state.", "r²SCAN+U+rVV10 can choose the wrong magnetic order, or give one to a crystal that really has none."], "caution": "Some of these results are doubtful; see the notes after them.", "structure": {"cell": {"a": 7.201, "c": 8.896}, "sites": [["Cs", "1a", 0, 0, 0], ["Cs", "2d", "1/3", "2/3", 0.3412], ["Na", "1b", 0, 0, 0.5], ["Mn", "2d", "1/3", "2/3", 0.8343], ["Cl", "3e", 0.5, 0, 0], ["Cl", "6i", 0.1734, 0.8266, 0.683]], "relaxed_in": "r²SCAN+U+rVV10 (U = 1.7 eV on Mn)", "starting_structure": "a calculated one from the Alexandria database"}, "values": {"sites": {"Cs1": {"Vzz_1e21_V_per_m2": -1.8, "asymmetry": 0.0, "isotope": "133Cs", "quadrupole_coupling_size_MHz": 0.149, "highest_NQR_line_MHz": 0.032}, "Cs2": {"Vzz_1e21_V_per_m2": 1.21, "asymmetry": 0.0, "isotope": "133Cs", "quadrupole_coupling_size_MHz": 0.1, "highest_NQR_line_MHz": 0.021}, "Na": {"Vzz_1e21_V_per_m2": -0.16, "asymmetry": 0.0, "isotope": "23Na", "quadrupole_coupling_size_MHz": 0.41, "highest_NQR_line_MHz": 0.205}, "Mn": {"Vzz_1e21_V_per_m2": 0.62, "asymmetry": 0.0, "isotope": "55Mn", "quadrupole_coupling_size_MHz": 4.93, "highest_NQR_line_MHz": 1.48}, "Cl1": {"Vzz_1e21_V_per_m2": 16.5, "asymmetry": 0.01, "Vzz_axis": "towards a neighbouring Mn", "isotope": "35Cl", "quadrupole_coupling_size_MHz": 32.7, "highest_NQR_line_MHz": 16.3}, "Cl2": {"Vzz_1e21_V_per_m2": 10.5, "asymmetry": 0.0, "Vzz_axis": "towards a neighbouring Mn", "isotope": "35Cl", "quadrupole_coupling_size_MHz": 20.7, "highest_NQR_line_MHz": 10.4}}}, "ground_state": {"method": "r²SCAN+U+rVV10", "program": "dft", "energy_above_hull_meV_per_atom": 0, "magnetic_order": "ferromagnetic", "kind_of_order_is_decided_in_this_method": false}, "notes_on_the_results": {"notes": ["By Löwdin's projections, Cl1's p orbital along the axis of Vzz holds 1.72 electrons, and the two across it 1.89 each on average; Cl2's p orbital along the axis of Vzz holds 1.77 electrons, and the two across it 1.88 each on average. These counts move charge from anions to cations, so they compare only between sites with like neighbours, and to about 0.03 electron. In our tests an imbalance of under 0.2 electron followed the gradient poorly.", "At Cs1, Cs2, Na and Mn, a coarser mesh of k-points may change the gradient by up to a quarter, or by 0.04 × 10²¹ V/m² where it is small.", "The remaining notes are on the crystal's structure and ground state.", "The magnetic order is undecided, since the lowest states are too close to rank with confidence.", "The Mn ions lie on a symmetry axis and, by a rough count from the net moment, may have their d level partly filled, and no run started from a Jahn–Teller distortion that alternates from ion to ion. So r²SCAN+U+rVV10 could have missed a gap that needs such a distortion, or an order of the orbitals or charges.", "The electrons with a U may settle in several states, and this is the lowest that a search found in this cell.", "The ground state's Fermi level lies about 0.2 eV below a gap of about 3.3 eV, with 1 hole between them for every 15 atoms.", "The crystal comes out as a metal with its U, which suits insulators: a U favours moments, and an order of charges or orbitals that would open a gap can be missed."]}, "run_times": {"this_property": ["r²SCAN+U+rVV10 single point with electric field gradients, 2 runs (15 atoms, spin-polarised): 49 s (288 k-points) and 63 s (525 k-points) on 16 vCPUs (Intel Xeon).", "r²SCAN+U+rVV10 single point (15 atoms, 288 k-points, spin-polarised): 58 s on 16 vCPUs (Intel Xeon).", "Together these used 45 vCPU-minutes."]}}